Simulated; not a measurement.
{"material": "amorphous Zr₀.₇La₀.₃O₁.₈₅ on 4H-SiC", "family": "amorphous insulators on GaN and silicon carbide", "design": {"channel": "4H-SiC", "host": "Zr", "guest": "La", "share": 0.3, "nitrogen": 0}, "what": "one cell of amorphous Zr₀.₇La₀.₃O₁.₈₅", "formula": "La10Zr24O63", "method": "Quenched from the melt with the learned potential PET-MAD, which also gave the vibrations, and relaxed with its cell in r²SCAN (our DFT code). The gap with vibrations is from one snapshot, so its difference from the gap at rest is noisy. A gap is at Γ. It passes over one filled level for every 20 anions, and up to as many empty ones that are spread over fewer than ten atoms. The optical permittivity is from r²SCAN in VASP.", "check_against_measurements": {"summary": "Barriers for holes were compared with 18 photoemission values from three groups, mostly of simple oxides on GaN. A change of insulator within one group's values was 0.63 eV off, against 1.03 eV for predicting no change, but among the metal oxides alone it was hardly better than predicting no change. Barriers for electrons failed the same check (1.6 eV off, no better than no change), and oxynitrides, the interface's own dipole and the other properties are unchecked.", "properties": {"barrier for holes": {"bar": "missed, with an error in a change of 0.63 eV, where 0.5 was allowed and predicting no change gives 1.03", "least_change_taken_as_resolved": "0.65 eV"}}, "failed": {"barrier for electrons": "an error in a change of 1.63 eV, against a bar of 0.50 and 1.60 for predicting no change"}}, "known_limit": "Against 12 measured cases on GaN and SiC, ten of this method's conduction edges were within about 0.8 eV, as often high as low. MgO's was about 3 eV too low, and that of an oxide of Al and Ti 1.5 eV too high. So a change in the barrier for electrons between insulators was no better than predicting none.", "caveats": ["By our own rule, a cell is partly crystallised if its cations' strongest Bragg peak is over half a perfect crystal's. Glassy ones have 0.15 to 0.4 of it, and some lie between.", "The hybrid's gaps of these glasses can miss those of real films by about 2 eV either way. Silica's is 9.9 eV against a measured 8.9 (Afanas'ev and Stesmans, 2000), and MgO's barriers on GaN are 2.3 eV for holes and 0.1 for electrons, against a measured 1.2 and 2.8 (Supardan and colleagues, 2019)."], "quench_ps": 14.7, "partly_crystallised": false, "density_g_cm3": 5.135, "optical_permittivity_zz": 4.015, "gap_ev": {"r2scan": 4.426, "hse06": 5.494, "dielectric_dependent_pbe0": 6.246, "dielectric_dependent_pbe0_with_vibrations": 5.833}, "cations": {"La": {"anions_around": 7.2, "median_bond_angstrom": 2.497}, "Zr": {"anions_around": 5.708, "median_bond_angstrom": 2.084}}, "largest_force_left_ev_angstrom": 0.042, "structure_from_learned_potential": {"lattice_angstrom": [[11.406, 0.0, 0.0], [0.0, 11.406, 0.0], [0.0, 0.0, 11.406]], "sites_fractional": [["O", 0.0423, 0.7196, 0.8154], ["La", 0.9154, 0.0831, 0.9984], ["La", 0.257, 0.4221, 0.3538], ["La", 0.5173, 0.1712, 0.4984], ["O", 0.9829, 0.8023, 0.5075], ["O", 0.0075, 0.3339, 0.3132], ["O", 0.4518, 0.7806, 0.3441], ["Zr", 0.6979, 0.8533, 0.0211], ["O", 0.5685, 0.3757, 0.5155], ["Zr", 0.3587, 0.4532, 0.9224], ["O", 0.3971, 0.7356, 0.802], ["O", 0.2054, 0.7519, 0.9678], ["La", 0.6116, 0.3417, 0.9884], ["O", 0.8086, 0.9802, 0.6274], ["O", 0.4409, 0.3263, 0.2916], ["O", 0.0893, 0.9517, 0.9621], ["O", 0.3739, 0.5547, 0.4936], ["Zr", 0.8934, 0.1391, 0.5602], ["O", 0.038, 0.2613, 0.9527], ["O", 0.9996, 0.1581, 0.1679], ["O", 0.6376, 0.4537, 0.1602], ["La", 0.8367, 0.556, 0.1687], ["O", 0.0647, 0.0696, 0.5782], ["Zr", 0.883, 0.6089, 0.8103], ["O", 0.3933, 0.2997, 0.9986], ["Zr", 0.5059, 0.6725, 0.4782], ["Zr", 0.3813, 0.2101, 0.1588], ["O", 0.2528, 0.6162, 0.2728], ["O", 0.7237, 0.1968, 0.5979], ["Zr", 0.5626, 0.6412, 0.8136], ["O", 0.199, 0.5337, 0.9304], ["O", 0.6874, 0.7539, 0.4802], ["O", 0.3386, 0.0409, 0.5969], ["O", 0.9488, 0.4517, 0.7873], ["Zr", 0.2669, 0.9266, 0.9986], ["Zr", 0.221, 0.1709, 0.5973], ["O", 0.8468, 0.738, 0.69], ["O", 0.5728, 0.0233, 0.679], ["O", 0.6385, 0.7837, 0.8729], ["Zr", 0.3697, 0.9139, 0.2638], ["O", 0.171, 0.2648, 0.735], ["O", 0.9149, 0.6136, 0.3639], ["O", 0.7295, 0.0124, 0.9152], ["Zr", 0.845, 0.6901, 0.5149], ["Zr", 0.0549, 0.3272, 0.1174], ["Zr", 0.6539, 0.9139, 0.5561], ["Zr", 0.2015, 0.6111, 0.1016], ["O", 0.2192, 0.8207, 0.6842], ["O", 0.3554, 0.8164, 0.1176], ["Zr", 0.0105, 0.2909, 0.781], ["O", 0.213, 0.9114, 0.3348], ["O", 0.8734, 0.8808, 0.0419], ["O", 0.718, 0.5429, 0.824], ["O", 0.6644, 0.222, 0.3285], ["O", 0.3546, 0.9744, 0.8618], ["Zr", 0.3791, 0.9015, 0.703], ["Zr", 0.6076, 0.3994, 0.3301], ["O", 0.5035, 0.5601, 0.9568], ["O", 0.7038, 0.2576, 0.8318], ["O", 0.8671, 0.348, 0.117], ["O", 0.5801, 0.5756, 0.3509], ["O", 0.5842, 0.9191, 0.1415], ["O", 0.4985, 0.4067, 0.791], ["La", 0.0098, 0.885, 0.6831], ["Zr", 0.2273, 0.6743, 0.8017], ["Zr", 0.6225, 0.0684, 0.2296], ["O", 0.4407, 0.0812, 0.2969], ["O", 0.2013, 0.2258, 0.4351], ["O", 0.3639, 0.2885, 0.583], ["O", 0.6298, 0.0033, 0.4163], ["O", 0.907, 0.1243, 0.3896], ["O", 0.7791, 0.103, 0.162], ["O", 0.1088, 0.5181, 0.4623], ["O", 0.793, 0.4041, 0.3513], ["O", 0.2155, 0.2795, 0.1899], ["O", 0.5525, 0.1813, 0.1098], ["Zr", 0.0146, 0.7847, 0.998], ["La", 0.1107, 0.0966, 0.3205], ["La", 0.7127, 0.3965, 0.6665], ["Zr", 0.7163, 0.0968, 0.7648], ["O", 0.9485, 0.3072, 0.5854], ["O", 0.9081, 0.139, 0.7678], ["O", 0.6948, 0.7008, 0.1129], ["O", 0.4959, 0.8235, 0.589], ["O", 0.5571, 0.5854, 0.6393], ["O", 0.291, 0.0471, 0.1276], ["Zr", 0.8432, 0.2424, 0.2644], ["La", 0.5046, 0.6465, 0.1642], ["O", 0.847, 0.5269, 0.5758], ["La", 0.1117, 0.7179, 0.367], ["O", 0.3487, 0.5127, 0.0982], ["Zr", 0.9561, 0.4401, 0.4488], ["Zr", 0.4217, 0.4468, 0.6313], ["O", 0.0687, 0.5006, 0.1415], ["O", 0.0686, 0.7392, 0.157], ["O", 0.3032, 0.523, 0.7416], ["O", 0.9005, 0.6437, 0.9814]]}, "structure_after_r2scan": {"lattice_angstrom": [[11.48, -0.121, -0.083], [-0.121, 11.479, 0.177], [-0.083, 0.177, 11.26]], "sites_fractional": [["O", 0.0468, 0.7176, 0.8078], ["La", 0.9216, 0.0821, 0.0059], ["La", 0.2547, 0.4051, 0.3693], ["La", 0.5127, 0.1689, 0.4945], ["O", 0.9843, 0.8131, 0.4873], ["O", 0.0037, 0.3463, 0.3144], ["O", 0.445, 0.7799, 0.3439], ["Zr", 0.7094, 0.8524, 0.0247], ["O", 0.5652, 0.3725, 0.5193], ["Zr", 0.3643, 0.4596, 0.9212], ["O", 0.4011, 0.7425, 0.8088], ["O", 0.206, 0.7518, 0.9654], ["La", 0.611, 0.3379, 0.9911], ["O", 0.8079, 0.985, 0.6416], ["O", 0.4405, 0.3188, 0.2993], ["O", 0.0894, 0.9498, 0.9493], ["O", 0.3741, 0.5565, 0.4911], ["Zr", 0.8868, 0.1452, 0.573], ["O", 0.0412, 0.2595, 0.9601], ["O", 0.0005, 0.1573, 0.1847], ["O", 0.6355, 0.4547, 0.1604], ["La", 0.8401, 0.5506, 0.1609], ["O", 0.0597, 0.0696, 0.5787], ["Zr", 0.8854, 0.6107, 0.799], ["O", 0.396, 0.3092, 0.0072], ["Zr", 0.507, 0.6727, 0.4761], ["Zr", 0.3768, 0.2105, 0.1629], ["O", 0.24, 0.5892, 0.2686], ["O", 0.7197, 0.1971, 0.602], ["Zr", 0.5681, 0.6507, 0.8078], ["O", 0.2004, 0.5314, 0.9231], ["O", 0.6891, 0.7603, 0.4747], ["O", 0.3428, 0.0486, 0.5981], ["O", 0.9452, 0.4516, 0.7937], ["Zr", 0.2667, 0.9298, 0.995], ["Zr", 0.2207, 0.17, 0.5938], ["O", 0.8522, 0.746, 0.6765], ["O", 0.5705, 0.017, 0.6838], ["O", 0.648, 0.789, 0.8707], ["Zr", 0.3637, 0.9151, 0.2646], ["O", 0.1669, 0.2625, 0.729], ["O", 0.9195, 0.6124, 0.3594], ["O", 0.7378, 0.0138, 0.9245], ["Zr", 0.8469, 0.6972, 0.5014], ["Zr", 0.0562, 0.3249, 0.1259], ["Zr", 0.6581, 0.9114, 0.5629], ["Zr", 0.1956, 0.6029, 0.0946], ["O", 0.2263, 0.8245, 0.6796], ["O", 0.3562, 0.8242, 0.1162], ["Zr", 0.013, 0.296, 0.7869], ["O", 0.2104, 0.8989, 0.3383], ["O", 0.8839, 0.8799, 0.0533], ["O", 0.7197, 0.5497, 0.8147], ["O", 0.6599, 0.2229, 0.3252], ["O", 0.3585, 0.9791, 0.8598], ["Zr", 0.3896, 0.9051, 0.7048], ["Zr", 0.6061, 0.4007, 0.3304], ["O", 0.5179, 0.557, 0.9469], ["O", 0.6984, 0.2547, 0.8341], ["O", 0.8584, 0.3429, 0.1156], ["O", 0.5781, 0.5756, 0.3507], ["O", 0.5958, 0.9139, 0.143], ["O", 0.4937, 0.392, 0.79], ["La", 0.0159, 0.8831, 0.6755], ["Zr", 0.2321, 0.6781, 0.7995], ["Zr", 0.6215, 0.0649, 0.2304], ["O", 0.4414, 0.0753, 0.3005], ["O", 0.1944, 0.1973, 0.4207], ["O", 0.3454, 0.3011, 0.5609], ["O", 0.6301, 0.0046, 0.4222], ["O", 0.8918, 0.1248, 0.4013], ["O", 0.7781, 0.1037, 0.1671], ["O", 0.1088, 0.513, 0.4748], ["O", 0.7889, 0.4031, 0.3571], ["O", 0.2225, 0.3024, 0.1806], ["O", 0.5445, 0.1748, 0.1095], ["Zr", 0.0169, 0.7843, 0.9945], ["La", 0.0796, 0.0569, 0.3473], ["La", 0.712, 0.3975, 0.6682], ["Zr", 0.7115, 0.0966, 0.7714], ["O", 0.9434, 0.3125, 0.5909], ["O", 0.9059, 0.1489, 0.7757], ["O", 0.7016, 0.6983, 0.1161], ["O", 0.5034, 0.8168, 0.5969], ["O", 0.5588, 0.5817, 0.6374], ["O", 0.2879, 0.0486, 0.1254], ["Zr", 0.838, 0.2442, 0.2682], ["La", 0.509, 0.6547, 0.1608], ["O", 0.8507, 0.537, 0.579], ["La", 0.1218, 0.7037, 0.3688], ["O", 0.357, 0.5353, 0.0856], ["Zr", 0.9529, 0.4442, 0.4531], ["Zr", 0.4229, 0.4454, 0.6314], ["O", 0.0526, 0.4994, 0.1171], ["O", 0.0744, 0.7336, 0.1539], ["O", 0.3166, 0.5327, 0.7408], ["O", 0.8938, 0.6545, 0.9704]]}, "run_times": ["r²SCAN and HSE06 on the channel's crystal in our DFT code (8 atoms): 8 s on 16 vCPUs (Intel Xeon).", "melt, quench and vibrations of the glass with PET-MAD, 6 runs (97 atoms): 1,274 to 2,112 s each on 4 vCPUs (AMD EPYC, Intel Xeon).", "r²SCAN relaxation of the glass in our DFT code, 6 runs (97 atoms): 145 to 419 s each on 16 vCPUs (AMD EPYC).", "levels of the glass in our DFT code, once with HSE06 and twice with dielectric-dependent PBE0, 6 runs (97 atoms): 240 to 477 s each on 16 vCPUs (AMD EPYC, Intel Xeon).", "melt and quench of the insulator on the channel with PET-MAD, 10 runs (274 atoms): 1,024 to 1,807 s each on 16 vCPUs (AMD EPYC).", "r²SCAN relaxation of the stack in our DFT code, 10 runs (370 atoms): 224 to 749 s each on 16 vCPUs (AMD EPYC, Intel Xeon)."]}